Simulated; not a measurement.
{"formula": "MnGe2F6", "space_group": "C2/c", "property": "band gap", "method": {"name": "HSE06, without phonons or spin–orbit coupling", "program": "dft"}, "notes": ["The least direct gap is taken within one spin.", "HSE06's band edges were sought on its k-mesh, at points where the ground state's bands lie at or near their edges, and where its own levels pointed to a narrower gap. So a place that symmetry doesn't fix is usually taken from those bands, and is only rough.", "Excitations within a partly filled d shell can absorb light far below this gap.", "Coordinates of k are in the reciprocal axes of the conventional cell.", "The remaining notes are on the crystal's structure and ground state.", "r²SCAN+U can choose the wrong magnetic order, or give one to a crystal that really has none."], "caution": "The crystal's structure or ground state is in some doubt; see the notes after the results.", "structure": {"cell": {"a": 9.235, "b": 10.943, "c": 5.589, "beta": 107.5}, "sites": [["Mn", "4e", 0, 0.0833, 0.25], ["Ge", "8f", 0.1529, 0.3759, 0.138], ["F", "8f", 0.1189, 0.3574, 0.4438], ["F", "8f", 0.1249, 0.0662, 0.6338], ["F", "8f", 0.1455, 0.2032, 0.1234]], "relaxed_in": "r²SCAN+U (U = 1.7 eV on Mn)", "starting_structure": "a calculated one from the Alexandria database"}, "values": {"band_gap_eV": 5.13, "gap_type": "indirect, but nearly direct", "valence_top_at": "near k = (0.08, 1, −0.35)", "conduction_bottom_at": "Γ", "least_direct_gap_eV": 5.14, "least_direct_gap_at": "Γ", "sizes_of_the_largest_moments_within_atomic_spheres_μB": {"Mn": 4.29}}, "ground_state": {"method": "r²SCAN+U", "program": "dft", "energy_above_hull_meV_per_atom": 120, "band_gap_eV": 4.14, "magnetic_order": "ferromagnetic", "kind_of_order_is_decided_in_this_method": false}, "notes_on_the_results": {"notes": ["Both edges belong to the majority spin.", "The remaining notes are on the crystal's structure and ground state.", "Another structure of this formula, one built by analogy with a form of MnGe₂O₆, in space group P2_1/c, lies 70 meV per atom below the crystal.", "The magnetic order is undecided, since the lowest states are too close to rank with confidence.", "The gap depends on the order: in r²SCAN+U and on the same k-points, another state, with opposed spins and no net moment, has a gap that is 0.18 eV wider."], "on_the_method": {"known_error": "We have no test on such salts of divalent manganese, and in our tests on ten ionic halides without moments, to which it gave 4 to 6 eV, HSE06 was 1.1 to 2.6 eV narrower than the measured band gap."}}, "run_times": {"this_property": ["HSE06 single point with band energies (18 atoms, 24 k-points, bands at 5 k-points, spin-polarised): 38 s on 16 vCPUs (AMD EPYC)."]}}